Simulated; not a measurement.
{"material": "amorphous Mo₆₁Cu₂₃Al₁₆", "nominal_atomic_percent": {"Al": 16.0, "Cu": 23.0, "Mo": 61.0}, "how_its_cells_were_made": "The learned potential PET-MAD-S 1.6 cooled 6 melts of about 100 atoms (starting temperature 2100 to 2400 K) at 25 to 75 K/ps, with its pressure corrected to DFT's, to 45% of their starting temperature, and then to 300 K in a few ps. VASP, in r²SCAN at one k-point, without spin, then relaxed each glass's atoms and volume at 0 K. So fast a quench leaves more disorder than a real glass has, and the composition may really crystallise or unmix.", "cell": "Number 1 of 6. One cell's values scatter about the glass's.", "atoms_in_the_cell": {"Al": 16, "Cu": 22, "Mo": 60}, "structure": {"method": "A learned potential's quench, relaxed in r²SCAN by VASP.", "cubic_cell_side_angstrom": 11.351, "positions_angstrom": {"Al": [[5.85, 10.55, 2.3], [0.98, 4.35, 7.18], [9.97, 7.53, 1.19], [6.4, 5.21, 9.31], [2.45, 10.72, 8.28], [5.39, 4.42, 4.18], [4.14, 9.33, 6.11], [10.22, 9.29, 7.31], [6.72, 8.09, 1.6], [2.87, 3.79, 8.89], [1.34, 7.26, 2.97], [10.89, 9.66, 2.57], [5.31, 2.12, 2.53], [1.69, 4.68, 2.06], [1.2, 6.66, 0.16], [6.06, 5.61, 0.5]], "Cu": [[8.22, 5.94, 1.84], [3.35, 5.79, 3.71], [7.49, 5.98, 4.32], [4.4, 5.57, 7.93], [2.71, 8.44, 10.61], [10.74, 5.21, 1.05], [4.36, 9.46, 0.79], [0.24, 0.13, 0.64], [1.8, 4.2, 11.01], [0.39, 9.04, 0.01], [0.97, 8.78, 8.95], [4.17, 4.38, 1.75], [8.71, 7.99, 3.37], [2.49, 1.98, 7.43], [6.67, 4.06, 2.17], [7.46, 1.07, 3.65], [8.09, 10.11, 2.53], [2.07, 9.4, 1.66], [0.51, 0.33, 7.21], [4.3, 3.41, 10.94], [5.61, 6.39, 2.89], [1.34, 9.29, 6.68]], "Mo": [[7.57, 0.99, 0.95], [9.55, 1.54, 10.63], [8.74, 4.66, 10.72], [10.63, 2.42, 7.89], [9.74, 1.61, 5.14], [4.95, 10.0, 9.09], [8.24, 9.32, 9.17], [3.91, 1.33, 9.51], [0.94, 2.43, 5.39], [8.7, 10.32, 5.06], [1.09, 1.63, 9.81], [3.75, 5.88, 10.46], [7.95, 7.25, 10.56], [6.73, 2.85, 10.89], [9.05, 0.35, 7.81], [2.63, 0.3, 5.4], [3.57, 0.17, 3.01], [2.54, 11.05, 10.98], [10.96, 4.32, 9.55], [3.64, 7.04, 1.33], [7.31, 1.52, 6.4], [11.22, 6.8, 7.16], [6.4, 8.55, 4.53], [2.41, 6.98, 5.95], [0.91, 0.83, 3.06], [5.07, 6.68, 5.67], [4.03, 8.56, 3.47], [10.87, 10.86, 9.53], [11.1, 10.78, 5.03], [1.91, 9.55, 4.24], [3.43, 7.94, 8.17], [11.35, 2.7, 0.74], [10.87, 8.06, 4.96], [6.82, 0.72, 9.29], [6.75, 4.61, 6.61], [3.45, 4.18, 5.97], [6.83, 10.09, 11.18], [4.84, 0.64, 0.35], [5.41, 7.78, 10.38], [9.36, 10.05, 0.2], [1.0, 5.22, 4.74], [5.63, 11.04, 4.79], [2.85, 2.97, 3.76], [9.79, 4.45, 6.0], [6.93, 10.03, 6.96], [8.74, 6.0, 8.18], [10.18, 5.82, 3.72], [8.09, 3.47, 4.41], [10.42, 7.22, 9.84], [2.56, 1.94, 1.03], [5.33, 2.99, 8.08], [5.02, 2.16, 5.27], [4.79, 0.45, 7.18], [1.72, 6.22, 8.91], [9.77, 0.79, 2.4], [10.92, 3.31, 3.37], [8.96, 3.25, 1.73], [8.49, 7.51, 6.09], [8.25, 3.19, 8.53], [6.36, 7.55, 7.75]]}}, "density": {"method": "The volume that VASP's r²SCAN gave after the learned potential's quench.", "known_error": "Against 31 measured amorphous metals it was 3% high on average, and its root-mean-square error in a change was 9%.", "g_per_cm3": 8.61}, "resistivity": {"method": "Calculated by the Kubo–Greenwood formula, in r²SCAN without spin, by our plane-wave PAW DFT code, at 500 eV on a shifted 3×3×3 mesh. The formula's delta function is broadened to a half-width of 0.1 eV at 1/e of its height. The conductivity is averaged over the axes. The structure is VASP's relaxed one, with no thermal motion, so the temperature enters only by the Fermi function. Spin–orbit coupling, localisation beyond the cell, and a real sample's impurities, voids and surfaces are left out.", "known_error": "It narrowly missed our bar on 93 measured amorphous metals with under 40% of Mn, Fe and Co. It was about 10% low on average, and the root-mean-square error of the logarithm was 26% (32% among films), against 53% for one constant. By a split made afterwards, the 71 that are based on transition metals give 21% against 28%, with 83% of clearly different pairs in the right order, where our bar is 85%. All ten that measure over 300 µΩ cm came out at 0.4 to 0.7 of that. Only one of the 93 held nitrogen, and none was a boride or phosphide of an early transition metal.", "cautions": ["Some of these results are doubtful; see the notes after them."], "at_300_k_microohm_cm": 143.0, "at_other_broadenings_microohm_cm": {"0.05 eV": 147.0, "0.2 eV": 139.0, "0.4 eV": 131.0}, "notes_on_the_results": {"cautions": ["In this cell, Bragg reflections are stronger than in most of our glasses, and such partial order can lower the resistivity.", "Among the checked alloys that were calculated at 100 to 200 µΩ cm, one constant did as well as this method (22%), so a small difference from another such alloy may not be real."]}}, "density_of_states": {"method": "Our sums over the same levels, in r²SCAN without spin, by our plane-wave PAW DFT code, each broadened by exp(−x²/s²) with s = 0.15 eV, and counting both spins.", "known_error": "It wasn't checked against measurements. A measured Sommerfeld coefficient is larger than the bare one, by the electrons' coupling to vibrations and spins.", "at_the_fermi_level_per_ev_and_atom": 0.62}, "run_times": ["r²SCAN ground state and Kubo–Greenwood sums in our DFT code (98 atoms): 214 s on 16 vCPUs (AMD EPYC)."]}